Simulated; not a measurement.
{"formula": "NdPO4", "space_group": "P2_1/c", "property": "vacancy", "of": {"defect": "O vacancy", "site": ["O", "4e", 0.4132, 0.2122, 0.1248], "charge": 0}, "method": {"name": "r²SCAN supercell, relaxed in a fixed cell", "program": "our DFT code", "known_error": "In 25 pure metals the vacancy's energy was 0.3 eV from the measured one on average and up to 1.1 eV off, and O's in twelve oxides 0.8 eV and up to 1.9; no alloy or metallic compound was checked, and of magnetic compounds only two oxides, whose O vacancies were 0.3 and 0.9 eV too high."}, "notes": ["It is in a supercell of 96 atoms that repeats every 10.7 Å.", "The 4f electrons of Nd are held in the core, so a vacancy's electrons or holes can't change their number here. If they do in the real crystal, the vacancy takes less energy.", "In the compound the chemical potential of O is at most its element's, and wherever it is lower, the vacancy costs less by as much.", "Only the neutral defect was calculated, though in a crystal with a gap a charged one may cost less.", "An element's sites are numbered in the order in which the structure lists them.", "The remaining notes are on the crystal's structure and ground state.", "Nd is calculated as trivalent, with its 4f electrons held in the core, so their moment and levels are left out. Its PAW file is pslibrary's, regenerated with an added f projector that was set by agreement with VASP.", "The gap in r²SCAN is usually too narrow, but the 4f levels that are left out, above all Pr's and Tb's, can really lie inside a wide gap, and make the real one narrower still."], "caution": "The crystal's structure or ground state is in some doubt; see the notes after the results.", "values": {"formation_energy_with_its_atom_put_in_its_element_eV": 4.94, "the_same_with_no_atom_moved_eV": 5.4, "element_as": "O₂ molecules", "change_of_net_moment_without_4f_moments_muB": 0.0}, "structure": {"cell": {"a": 6.413, "b": 6.984, "c": 8.152, "beta": 126.19}, "sites": [["Nd", "4e", 0.183, 0.1575, 0.2822], ["P", "4e", 0.3097, 0.6622, 0.1969], ["O", "4e", 0.1179, 0.6674, 0.6185], ["O", "4e", 0.1913, 0.5051, 0.2506], ["O", "4e", 0.3359, 0.6044, 0.0275], ["O", "4e", 0.4132, 0.2122, 0.1248]], "relaxed_in": "r²SCAN", "starting_structure": "a measured one from the Crystallography Open Database"}, "ground_state": {"method": "r²SCAN", "program": "our DFT code", "energy_above_hull_meV_per_atom": 0, "magnetic_order_without_4f_moments": "none"}, "notes_on_the_results": {"notes": ["Of the sites that DFT relaxed, the cheapest is O4.", "Relaxing moves the nearest atom, P, by 0.22 Å inwards.", "The crystal's gap in r²SCAN is 6.34 eV, and the vacancy leaves 2.0 electrons in it, about 1.5 eV above the valence band. Its empty levels lie down to about 0.2 eV under the conduction band.", "A learned potential (PET-OMat) gave DFT its first guesses, and found no other low minimum by pushing the atoms around this vacancy. Also relaxed: O3, 0.07 eV higher (its largest move is P's 0.25 Å and its highest filled level lies about 1.5 eV above the valence band); O2, 0.22 eV higher (its largest move is P's 0.22 Å and its highest filled level lies about 1.4 eV above the valence band); O1, 0.33 eV higher (its largest move is P's 0.25 Å and its highest filled level lies about 1.4 eV above the valence band).", "The remaining notes are on the crystal's structure and ground state.", "Only estimates put some other structures of this formula higher, so one may still be lower. They rest partly on a stored DFT result in VASP's r²SCAN+D3, shifted by a fit to the scale of our DFT code's r²SCAN, and partly on a structure that a learned potential relaxed, and DFT didn't."]}, "run_times": {"this_property": ["The learned potential PET-OMat, relaxations of a supercell with a vacancy (95 atoms, 4 defect positions): 2.4 min on 16 vCPUs (AMD EPYC).", "Our DFT code, r²SCAN relaxation in a fixed cell, 5 runs (9 k-points): from 52 s (95 atoms, 6 steps) to 2.3 min (95 atoms, 7 steps) on 16 vCPUs (Intel Xeon), summing to 6.8 min.", "Our DFT code, r²SCAN single point, 14 runs (95 atoms): from 34 s (9 k-points) to 2.1 min (9 k-points, spin-polarised) on 16 vCPUs (Intel Xeon), summing to 17 min.", "Our DFT code, r²SCAN single point, 2 runs (24 atoms): 17 s (36 k-points) and 22 s (64 k-points) on 4 vCPUs (Intel Xeon).", "Together these used 7.0 vCPU-hours.", "Its runs, timed or not, include those on the perfect crystal, but not any shared ones behind its element's energy."]}}